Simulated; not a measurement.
{"formula": "Ga4AlSb5", "space_group": "R3m", "property": "relaxed structure and formation energy", "method": {"name": "r²SCAN+rVV10", "program": "dft", "known_error": "On compounds with a large volume per atom in our tests, it missed measured formation enthalpies by 0.06 eV per atom and volumes by 1.7% on average."}, "notes": ["A learned potential took the relaxation's first steps, and DFT finished it. No distortion of lower symmetry was looked for, except any that an order of spins or orbitals brings, so the crystal may be unstable against one.", "The values with spin–orbit coupling rest on a further run, with no atom moved. All the others leave it out.", "The hull is built from a list of measured and predicted phases of these elements, in the same method. Most of those were relaxed by a learned potential and then loosely by DFT, which in a few left the potential's cell as it was.", "A label such as Ga1 counts that element's sites, in the structure's order.", "The formation energy is relative to α-Ga, fcc Al and rhombohedral Sb.", "Our list of phases has no other structure of this formula, so none was compared.", "Without spin–orbit coupling, a narrow gap in r²SCAN+rVV10 of a compound of Sb, Te, Hg or Tl can be too wide as well as too narrow.", "With spin–orbit coupling a gap in r²SCAN+rVV10 is usually too narrow, so it needn't be nearer the real one than the gap without."], "caution": "Some of these results are doubtful; see the notes after them.", "values": {"formation_energy_eV_per_atom": -0.212, "energy_above_hull_meV_per_atom": 1, "cohesive_energy_eV_per_atom": 3.2, "band_gap_eV": 0.61, "gap_is_direct": true, "least_direct_gap_eV": 0.61, "density_g_per_cm3": 5.31, "volume_Å3_per_atom": 28.6, "magnetic_order": "none", "formation_energy_with_spin_orbit_eV_per_atom": -0.211, "band_gap_with_spin_orbit_eV": 0.4, "least_direct_gap_with_spin_orbit_eV": 0.4, "dimensions_of_bonding": 3, "is_polar": true, "nearest_neighbours_Å": {"Ga–Sb": 2.64, "Al–Sb": 2.65}, "neighbours": {"Ga1, Ga2, Ga3 and Ga4": "4 Sb at 2.64 to 2.65 Å [tetrahedron]", "Al": "4 Sb (3 at 2.65 and 1 at 2.67 Å) [tetrahedron]", "Sb1, Sb2 and Sb4": "4 Ga at 2.64 to 2.65 Å [tetrahedron]", "Sb3": "1 Ga at 2.65 Å and 3 Al at 2.65 Å", "Sb5": "3 Ga at 2.65 Å and 1 Al at 2.67 Å"}, "lowest_mixture_of_other_formulas": [{"formula": "GaSb", "space_group": "F-43m", "share_of_atoms": 0.8, "formation_energy_eV_per_atom": -0.206, "structure_is_from": "the Materials Project"}, {"formula": "AlSb", "space_group": "F-43m", "share_of_atoms": 0.2, "formation_energy_eV_per_atom": -0.238, "structure_is_from": "the Materials Project"}], "energy_above_that_mixture_meV_per_atom": 1}, "measured": ["Measured on Al0.2Ga0.8Sb (alloy, F-43m): band gap 0.94 eV (300 K, cast ingot, p-type 8.6e17 to 2.8e18 cm-3, optical)."], "structure": {"cell": {"a": 4.324, "c": 52.97}, "sites": [["Ga", "3a", 0, 0, 0], ["Ga", "3a", 0, 0, 0.2004], ["Ga", "3a", 0, 0, 0.3998], ["Ga", "3a", 0, 0, 0.6002], ["Al", "3a", 0, 0, 0.8], ["Sb", "3a", 0, 0, 0.0499], ["Sb", "3a", 0, 0, 0.2503], ["Sb", "3a", 0, 0, 0.4498], ["Sb", "3a", 0, 0, 0.6501], ["Sb", "3a", 0, 0, 0.8504]], "relaxed_in": "r²SCAN+rVV10", "before_relaxation": {"source": "a guess, made by putting other elements into another crystal's structure, and relaxing or resizing it with learned potentials", "space_group": "R3m", "cell": {"a": 4.346, "c": 53.254}, "sites": [["Ga", "3a", 0, 0, 0], ["Ga", "3a", 0, 0, 0.2002], ["Ga", "3a", 0, 0, 0.3997], ["Ga", "3a", 0, 0, 0.6001], ["Al", "3a", 0, 0, 0.7998], ["Sb", "3a", 0, 0, 0.0498], ["Sb", "3a", 0, 0, 0.2501], ["Sb", "3a", 0, 0, 0.4498], ["Sb", "3a", 0, 0, 0.65], ["Sb", "3a", 0, 0, 0.8501]]}}, "notes_on_the_results": {"notes": ["With a gap as narrow as this crystal's, r²SCAN+rVV10 can put the wrong valley lowest, as it does in Ge.", "The relaxed crystal is itself among the listed phases, one built by analogy with a form of InGa₄Sb₅.", "No moments survive from a start with parallel spins.", "The band gap is direct, at Γ."]}, "run_times": {"relaxation_and_ground_state": ["The learned potential PET-MAD, first guess at the structure, which DFT may not use (10 atoms): 17 s on 4 vCPUs (AMD EPYC).", "r²SCAN+rVV10 single point, 3 runs (10 atoms): from 16 s (49 k-points) to 41 s (49 k-points, spin-polarised) on 4 vCPUs (AMD EPYC), summing to 76 s.", "r²SCAN+rVV10 relaxation (10 atoms, 100 k-points, 5 steps): 42 s on 16 vCPUs (AMD EPYC).", "r²SCAN+rVV10 single point with band energies (10 atoms, 100 k-points, bands at 55 k-points): 21 s on 16 vCPUs (Intel Xeon).", "r²SCAN+rVV10 single point with band energies (10 atoms, 100 k-points, bands at 7 k-points): 23 s on 4 vCPUs (AMD EPYC).", "r²SCAN+rVV10+SOC single point with band energies, 2 runs (10 atoms, 49 k-points): 36 s (bands at 9 k-points) and 80 s (with a search for the band edges) on 16 vCPUs.", "Together these used 55 vCPU-minutes."]}}